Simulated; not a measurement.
{"formula": "ScHf5N3", "space_group": "C2/m", "property": "electric field gradients and quadrupole couplings", "method": {"name": "r²SCAN", "program": "dft", "known_error": "In our tests on 74 crystals, 83 quadrupole couplings of various elements lay typically 10% from the measured ones, and within 25% four times in five, though small ones can be far off."}, "notes": ["The gradients are for atoms at rest. Vzz is the tensor's principal value of largest size. A coupling is the size of eQVzz/h, for the isotope's tabulated quadrupole moment Q (Stone, IAEA, INDC(NDS)-0833, 2021). A site's number counts its element's sites in the structure's order.", "Spin–orbit coupling is left out, which can move the gradients at and beside Hf. In our tests it moved some heavy elements' by next to nothing, and Bi's in Bi₂Se₃ by over half."], "values": {"sites": {"Sc": {"Vzz_1e21_V_per_m2": 3.76, "asymmetry": 0.47, "Vzz_axis": "along b", "isotope": "45Sc", "quadrupole_coupling_size_MHz": 20.0, "highest_NQR_line_MHz": 4.19}, "Hf1": {"Vzz_1e21_V_per_m2": 21.1, "asymmetry": 0.69, "isotope": "177Hf", "quadrupole_coupling_size_MHz": 1722, "highest_NQR_line_MHz": 351}, "Hf2": {"Vzz_1e21_V_per_m2": 18.6, "asymmetry": 0.55, "isotope": "177Hf", "quadrupole_coupling_size_MHz": 1515, "highest_NQR_line_MHz": 314}, "Hf3": {"Vzz_1e21_V_per_m2": 17.3, "asymmetry": 0.64, "isotope": "177Hf", "quadrupole_coupling_size_MHz": 1409, "highest_NQR_line_MHz": 289}, "Hf4": {"Vzz_1e21_V_per_m2": 25.4, "asymmetry": 0.42, "isotope": "177Hf", "quadrupole_coupling_size_MHz": 2074, "highest_NQR_line_MHz": 436}, "N1": {"Vzz_1e21_V_per_m2": -0.86, "asymmetry": 0.63, "isotope": "14N", "quadrupole_coupling_size_MHz": 0.423, "highest_NQR_line_MHz": 0.384}, "N2": {"Vzz_1e21_V_per_m2": 0.23, "asymmetry": 0.46, "isotope": "14N", "quadrupole_coupling_size_MHz": 0.112, "highest_NQR_line_MHz": 0.097}, "N3": {"Vzz_1e21_V_per_m2": -0.62, "asymmetry": 0.68, "isotope": "14N", "quadrupole_coupling_size_MHz": 0.306, "highest_NQR_line_MHz": 0.282}, "N4": {"Vzz_1e21_V_per_m2": -0.32, "asymmetry": 0.62, "isotope": "14N", "quadrupole_coupling_size_MHz": 0.159, "highest_NQR_line_MHz": 0.144}}}, "structure": {"cell": {"a": 9.977, "b": 7.504, "c": 8.219, "beta": 115.92}, "sites": [["Sc", "4i", 0.1009, 0, 0.3038], ["Hf", "4g", 0, 0.2947, 0], ["Hf", "4i", 0.2381, 0, 0.0332], ["Hf", "4i", 0.4328, 0, 0.6371], ["Hf", "8j", 0.1644, 0.2042, 0.6638], ["N", "2a", 0, 0, 0], ["N", "2c", 0, 0, 0.5], ["N", "4i", 0.3328, 0, 0.8314], ["N", "4i", 0.3334, 0, 0.3338]], "relaxed_in": "r²SCAN", "starting_structure": "a calculated one from the Alexandria database"}, "ground_state": {"method": "r²SCAN", "program": "dft", "energy_above_hull_meV_per_atom": 75, "magnetic_order": "none"}, "notes_on_the_results": {"notes": ["At Hf1, Hf2, Hf3, Hf4, N1, N2, N3 and N4, a coarser mesh of k-points may change the gradient by up to a quarter, or by 0.04 × 10²¹ V/m² where it is small."]}, "run_times": {"this_property": ["r²SCAN single point with electric field gradients, 2 runs (18 atoms): 30 s (320 k-points) and 53 s (700 k-points) on 16 vCPUs (AMD EPYC)."]}}